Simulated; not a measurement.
{"formula": "La4Bi2AsN2", "space_group": "C2/m", "property": "electric field gradients and quadrupole couplings", "method": {"name": "r²SCAN+rVV10", "program": "dft", "known_error": "In our tests on 74 crystals, 83 quadrupole couplings of various elements lay typically 10% from the measured ones, and within 25% four times in five, though small ones can be far off."}, "notes": ["The gradients are for atoms at rest. Vzz is the tensor's principal value of largest size. A coupling is the size of eQVzz/h, for the isotope's tabulated quadrupole moment Q (Stone, IAEA, INDC(NDS)-0833, 2021, and for Bi arXiv:2503.19488). A site's number counts its element's sites in the structure's order. The gradients are calculated with harder PAW data than usual, which can change the gradients at elements other than Bi by about a tenth.", "Spin–orbit coupling is left out, which can move the gradients at and beside Bi. In our tests it moved some heavy elements' by next to nothing, and Bi's in Bi₂Se₃ by over half."], "caution": "Some of these results are doubtful; see the notes after them.", "structure": {"cell": {"a": 16.251, "b": 4.249, "c": 9.078, "beta": 118.27}, "sites": [["La", "4i", 0.2207, 0, 0.1318], ["La", "4i", 0.4754, 0, 0.2078], ["Bi", "4i", 0.1013, 0, 0.5546], ["As", "2a", 0, 0, 0], ["N", "4i", 0.3228, 0, 0.0179]], "relaxed_in": "r²SCAN+rVV10", "starting_structure": "a calculated one from the Alexandria database"}, "values": {"sites": {"La1": {"Vzz_1e21_V_per_m2": 15.2, "asymmetry": 0.17, "isotope": "139La", "quadrupole_coupling_size_MHz": 75.9, "highest_NQR_line_MHz": 16.2}, "La2": {"Vzz_1e21_V_per_m2": -8.1, "asymmetry": 0.46, "isotope": "139La", "quadrupole_coupling_size_MHz": 40.4, "highest_NQR_line_MHz": 8.46}, "Bi": {"Vzz_1e21_V_per_m2": 74.0, "asymmetry": 0.84, "Vzz_axis": "towards a neighbouring Bi", "isotope": "209Bi", "quadrupole_coupling_size_MHz": 755, "highest_NQR_line_MHz": 118}, "As": {"Vzz_1e21_V_per_m2": 3.95, "asymmetry": 0.78, "isotope": "75As", "quadrupole_coupling_size_MHz": 29.7, "highest_NQR_line_MHz": 16.3}, "N": {"Vzz_1e21_V_per_m2": -1.22, "asymmetry": 0.24, "isotope": "14N", "quadrupole_coupling_size_MHz": 0.605, "highest_NQR_line_MHz": 0.491}}}, "ground_state": {"method": "r²SCAN+rVV10", "program": "dft", "energy_above_hull_meV_per_atom": 62, "magnetic_order": "none"}, "notes_on_the_results": {"notes": ["By Löwdin's projections, Bi's p orbital along the axis of Vzz holds 0.95 electrons, and the two across it 1.32 each on average. These counts move charge from anions to cations, so they compare only between sites with like neighbours, and to about 0.03 electron. In our tests such counts followed large changes of a gradient, but not always those of about 10%.", "At La1, La2, As and N, a coarser mesh of k-points may change the gradient by up to a quarter, or by 0.04 × 10²¹ V/m² where it is small.", "Where the asymmetry is near 1, Vzz's sign and axis say little."]}, "run_times": {"this_property": ["r²SCAN+rVV10 single point with electric field gradients, 2 runs (9 atoms, 800 eV cutoff): 65 s (756 k-points) and 3.0 min (1,440 k-points) on 16 vCPUs.", "r²SCAN+rVV10 single point (9 atoms, 360 k-points): 52 s on 16 vCPUs (AMD EPYC).", "Together these used 80 vCPU-minutes."]}}